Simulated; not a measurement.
{"formula": "Ca2Ta2O7", "space_group": "C2", "property": "the electronic and static permittivities, Born charges and optical vibrations at Γ", "method": {"name": "the dielectric response, starting from the crystal as relaxed in revPBE+D3", "program": "our DFT code", "run_in": "revPBE+D3", "as_run": ["Our DFT code calculated the response to a field and the vibrations at Γ by perturbation theory in revPBE+D3, for the relaxed crystal."], "by_quantity": ["birefringence: revPBE+D3, of the electrons alone, at long wavelengths; in size", "refractive index: revPBE+D3, of the electrons alone, at long wavelengths"], "in_general": "Perturbation theory gives the electronic permittivity and, except in most magnets, the Born charges. Where it can't take the ground state's functional, another stands in. Harmonic vibrations give the ions' part. Against measurements, r²SCAN's electronic permittivity was typically 5% off (HSE06's 2%), at worst 31% high or 66% low, and the top frequency 3%. Across 120 crystals, r²SCAN's static permittivity was typically 4% off below 20, and 21% above. Our DFT code gives the electrons' response and force constants. A repeat uses VASP. Our own scripts take slopes where runs give only forces or Berry phases, impose symmetry and sum rules, find the modes, and apply Gonze and Lee's formulas."}, "notes": ["Our DFT code calculated the response to a field and the vibrations at Γ by perturbation theory in revPBE+D3, for the relaxed crystal."], "caution": "Some of these results are doubtful; see the notes after them.", "values": {"electronic_permittivity": 4.62, "static_permittivity": null, "refractive_index": 2.15, "birefringence": 0.016, "lowest_optical_vibration_at_Γ_in_cm⁻¹": -37, "highest_vibration_at_Γ_without_the_longitudinal_shift_in_cm⁻¹": 910, "highest_vibration_at_Γ_with_the_longitudinal_shift_in_cm⁻¹": 910}, "structure": {"cell": {"a": 12.753, "b": 7.399, "c": 42.534, "beta": 95.67}, "sites": [["Ca", "2a", 0, 0, 0], ["Ca", "2b", 0, 0.0192, 0.5], ["Ca", "4c", 0.0275, 0.2977, 0.3562], ["Ca", "4c", 0.0705, 0.7928, 0.9267], ["Ca", "4c", 0.074, 0.0324, 0.7151], ["Ca", "4c", 0.0992, 0.753, 0.5689], ["Ca", "4c", 0.1019, 0.2644, 0.5714], ["Ca", "4c", 0.1241, 0.5142, 0.8599], ["Ca", "4c", 0.1281, 0.2805, 0.1397], ["Ca", "4c", 0.123, 0.7897, 0.1429], ["Ca", "4c", 0.153, 0.5174, 0.4272], ["Ca", "4c", 0.1747, 0.7711, 0.2878], ["Ca", "4c", 0.1838, 0.2708, 0.7879], ["Ca", "4c", 0.1932, 0.2644, 0.2918], ["Ca", "4c", 0.2467, 0.2419, 0.0029], ["Ta", "2a", 0, 0.5447, 0], ["Ta", "2b", 0, 0.5132, 0.5], ["Ta", "4c", 0.0361, 0.7746, 0.3559], ["Ta", "4c", 0.0621, 0.266, 0.9309], ["Ta", "4c", 0.0605, 0.5285, 0.2104], ["Ta", "4c", 0.0661, 0.0273, 0.2188], ["Ta", "4c", 0.0703, 0.5003, 0.7166], ["Ta", "4c", 0.117, 0.0195, 0.8554], ["Ta", "4c", 0.1296, 0.0354, 0.428], ["Ta", "4c", 0.1873, 0.7777, 0.7839], ["Ta", "4c", 0.1888, 0.0129, 0.0704], ["Ta", "4c", 0.1875, 0.5162, 0.0717], ["Ta", "4c", 0.2114, 0.0195, 0.6416], ["Ta", "4c", 0.2122, 0.5221, 0.6408], ["Ta", "4c", 0.2478, 0.7689, 0.4981], ["O", "4c", 0.002, 0.7064, 0.3119], ["O", "4c", 0.0046, 0.5142, 0.4532], ["O", "4c", 0.0037, 0.0146, 0.4494], ["O", "4c", 0.0158, 0.3098, 0.3041], ["O", "4c", 0.0185, 0.0292, 0.1702], ["O", "4c", 0.0191, 0.2788, 0.2164], ["O", "4c", 0.0359, 0.0611, 0.0624], ["O", "4c", 0.0429, 0.5682, 0.2578], ["O", "4c", 0.0567, 0.422, 0.0854], ["O", "4c", 0.0563, 0.1891, 0.8851], ["O", "4c", 0.0587, 0.7977, 0.8748], ["O", "4c", 0.0593, 0.9803, 0.6491], ["O", "4c", 0.061, 0.3255, 0.9755], ["O", "4c", 0.0619, 0.5151, 0.1651], ["O", "4c", 0.0648, 0.7279, 0.9769], ["O", "4c", 0.0652, 0.5982, 0.6284], ["O", "4c", 0.0674, 0.241, 0.4061], ["O", "4c", 0.0717, 0.8292, 0.4018], ["O", "4c", 0.0813, 0.9744, 0.7735], ["O", "4c", 0.0923, 0.5818, 0.7968], ["O", "4c", 0.1014, 0.0258, 0.2639], ["O", "4c", 0.1026, 0.3114, 0.5082], ["O", "4c", 0.1018, 0.7185, 0.5071], ["O", "4c", 0.118, 0.7799, 0.2103], ["O", "4c", 0.1375, 0.5213, 0.0258], ["O", "4c", 0.1389, 0.7593, 0.0797], ["O", "4c", 0.1402, 0.5724, 0.3636], ["O", "4c", 0.1482, 0.9299, 0.3421], ["O", "4c", 0.1552, 0.4642, 0.9212], ["O", "4c", 0.1598, 0.2711, 0.6338], ["O", "4c", 0.1584, 0.3135, 0.7364], ["O", "4c", 0.1609, 0.7138, 0.7383], ["O", "4c", 0.1745, 0.0895, 0.9428], ["O", "4c", 0.1805, 0.5162, 0.6857], ["O", "4c", 0.1845, 0.9724, 0.0242], ["O", "4c", 0.1886, 0.2372, 0.8397], ["O", "4c", 0.1873, 0.9863, 0.5954], ["O", "4c", 0.1962, 0.8544, 0.8287], ["O", "4c", 0.1962, 0.0422, 0.1174], ["O", "4c", 0.2034, 0.0992, 0.206], ["O", "4c", 0.208, 0.46, 0.2253], ["O", "4c", 0.2112, 0.2076, 0.4562], ["O", "4c", 0.2098, 0.8204, 0.4534], ["O", "4c", 0.2266, 0.0149, 0.5141], ["O", "4c", 0.2324, 0.0384, 0.689], ["O", "4c", 0.2317, 0.2671, 0.3511], ["O", "4c", 0.2342, 0.5318, 0.5956], ["O", "4c", 0.2352, 0.2609, 0.0619], ["O", "4c", 0.2497, 0.4855, 0.1145]], "relaxed_in": "revPBE+D3", "starting_structure": "a measured one from the Crystallography Open Database"}, "notes_on_the_results": {"notes": ["Electronic permittivity ε∞, with the ions held: 4.64 along b, and from 4.58 to 4.65 in the plane of a and c, with a mean of 4.62. Well below the gap and above the vibrations, the mean gives a refractive index of 2.150, and the birefringence is 0.016.", "Born charges in e, as means over directions, with their range over an element's sites: Ca +2.54 to +2.67, Ta +6.51 to +7.52, O −3.03 to −2.39.", "The static permittivity is too unsure to count as a result. A polar vibration, at 37i cm⁻¹, is too near zero to tell whether the crystal would distort, since for such a vibration a real frequency under 60 cm⁻¹ can't be told from an imaginary one. From the electrons and the real vibrations alone, the static permittivity would be 81.4 along b, and from 59.1 to 70.4 in the plane of a and c, with a mean of 70.3.", "Optical vibrations at Γ, without the longitudinal shift, run from 37i to 910 cm⁻¹, and number 459. The lowest one's kinetic energy is 79% Ca and 12% O, and the highest one's 100% O. With the field that a long polar wave brings, the highest frequency in any direction is 910 cm⁻¹.", "By site, the lowest vibration's kinetic energy is 73% Ca2."], "on_the_method": {"caveats": ["The static permittivity is too unsure to count as a result. A polar vibration, at 37i cm⁻¹, is too near zero to tell whether the crystal would distort, since for such a vibration a real frequency under 60 cm⁻¹ can't be told from an imaginary one."]}}, "run_times": {"this_calculation": ["Our DFT code, revPBE+D3 DFPT Γ-point phonons, permittivity and Born charges with their ground state (154 atoms, 9 k-points, further k-points of its own for the field's response): 6.1 h on 16 vCPUs (AMD EPYC)."]}}